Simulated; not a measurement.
{"formula": "Cs2PdSe8", "space_group": "I4_1/acd", "property": "relaxed structure and ground state", "method": {"name": "HSE06", "program": "VASP 6.6.1", "in_general": "The crystal is relaxed with density functional theory in VASP, a plane-wave PAW code, using HSE06, a hybrid functional with a quarter of exact exchange at short range, with spin. DFT starts from a learned potential's guess (PET-MAD or PET-OMat) where that lies near the starting structure, and from the starting structure too where the guess goes far. A few collinear magnetic orders are tried wherever a moment survives, and the relaxation keeps the starting symmetry unless such an order lowers it. All this is at 0 K, for perfectly ordered crystals, without zero-point energy, spin–orbit coupling, a Hubbard U or long-range dispersion forces. VASP gives the energies, forces and stresses, and our own optimiser moves the atoms and the cell, with the stress corrected for the finite cutoff."}, "values": {"volume_Å3_per_atom": 35.61, "density_g_per_cm3": 4.26, "formation_energy_eV_per_atom": -0.589, "magnetic_order": "none"}, "structure": {"origin_choice": 2, "cell": {"a": 15.256, "c": 13.465}, "sites": [["Cs", "16f", 0.1159, 0.3659, 0.125], ["Pd", "8a", 0, 0.25, 0.375], ["Se", "32g", 0.0338, 0.0932, 0.8804], ["Se", "32g", 0.0856, 0.0043, 0.3375]], "relaxed_in": "HSE06", "starting_structure": "a calculated one from the Materials Project", "before_relaxation": {"space_group": "I4_1/acd", "origin_choice": 2, "cell": {"a": 15.221, "c": 13.165}, "sites": [["Cs", "16f", 0.1156, 0.3656, 0.125], ["Pd", "8a", 0, 0.25, 0.375], ["Se", "32g", 0.0289, 0.0917, 0.8841], ["Se", "32g", 0.0928, 0.0047, 0.3404]]}}, "notes_on_the_results": {"notes": ["Relaxed Cs₂PdSe₈: space group I4_1/acd, 44 atoms in the primitive cell, 35.61 Å³ per atom, 4.26 g/cm³", "Neighbours: Cs has 10 Se at 3.69 to 4.37 Å and 2 Pd at 4.19 Å [2 more Se at 4.64 Å]. Pd has 4 Se at 2.45 Å [PdSe₄ square]. Se1 has 1 Se at 2.34 Å, 1 Pd at 2.45 Å (Se–Se–Pd 113°) and 3 Cs (1 at 3.69, 1 at 3.71 and 1 at 4.06 Å). Se2 has 2 Se at 2.34 and 2.36 Å (106° apart) and 2 Cs at 3.76 and 4.37 Å.", "Formation energy: −0.589 eV per atom, from bcc Cs (space group Im-3m), fcc Pd (space group Fm-3m, ferromagnetic in the lowest state that our search found in HSE06, unlike the real metal; the moments lower it by about 50 meV per atom) and trigonal Se (space group P3_121).", "Magnetism: no moments.", "r²SCAN had relaxed the crystal to 34.68 Å³ per atom.", "Band gap (HSE06): no result, since the search for the band edges couldn't be completed."]}, "run_times": {"this_calculation": ["The learned potential PET-MAD, first guess at the structure, which DFT may not use (44 atoms): 11 s on 4 vCPUs (Intel Xeon).", "VASP, r²SCAN single point (44 atoms, 4 k-points, spin-polarised, light settings): 33 min on 4 vCPUs (AMD EPYC).", "VASP, r²SCAN single point, 3 runs (44 atoms): from 3.3 min (1 k-point) to 23 min (3×3×3 k-mesh) on 16 vCPUs, summing to 45 min.", "The learned potential PET-OMat, finite-difference Hessian to precondition DFT's relaxation, 2 runs (44 atoms): 10 to 11 s each on 4 vCPUs (AMD EPYC).", "VASP, r²SCAN relaxation (44 atoms, 4 k-points, 5 steps): 38 min on 16 vCPUs (AMD EPYC).", "VASP, HSE06 relaxation (44 atoms, 1 k-point, 5 steps): 70 min on 32 vCPUs (AMD EPYC).", "VASP, r²SCAN single point with band energies (44 atoms, 2×2×2 k-mesh, bands at 13 k-points): 23 min on 16 vCPUs (Intel Xeon).", "Together these used 67 vCPU-hours."]}}